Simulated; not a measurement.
{"formula": "Ti2In2N", "space_group": "R-3m", "property": "surface energy and work function", "of": {"face": "(1 0 -1 1)", "terminations": ["In, with In at 0.26 Å beneath it as cut", "Ti, with N at 0.80 Å beneath it as cut"]}, "method": {"name": "r²SCAN on a slab", "program": "dft", "known_error": "In our r²SCAN tests, work functions were 0.2 eV too low on average and up to 0.7 (37 faces of 16 crystals), and five elements' mean surface energies within 21% of measurement; compounds' are untested."}, "notes": ["The surface stress is rough: in our test on one face of a metal, it went from 0.8 to 1.9 N/m with the mesh and the thickness.", "The cut breaks 19.7 Ti–Ti (2.80 to 3.14 Å), 13.2 In–In (3.14 Å), 9.9 Ti–In (2.96 Å) and 6.6 Ti–N (2.11 Å) bonds per nm², for the two new faces together.", "The slab's two sides differ, so its energy and stress are their means, and any pair of numbers is in the order of the terminations.", "The slab is bare and stoichiometric. A learned potential (PET-OMat) chose its cut and starting positions, from which r²SCAN relaxed it, with its middle held. A reconstruction may have been missed, and no other thickness was tried."], "structure": {"cell": {"a": 3.143, "c": 28.895}, "sites": [["Ti", "6c", 0, 0, 0.2964], ["In", "6c", 0, 0, 0.4513], ["N", "3a", 0, 0, 0]], "relaxed_in": "r²SCAN", "starting_structure": "a calculated one from the Alexandria database", "slab": {"atoms": 30, "thickness_A": 16.3, "surface_cell": {"a": 3.14, "b": 9.8, "gamma": 99.2}}}, "values": {"mean_surface_energy_J_per_m2": 1.44, "work_function_eV": [3.98, 3.35], "mean_tensile_surface_stress_averaged_over_directions_N_per_m": 1.2, "outer_atoms_move_out_from_slab_middle_A": [{"In": 0.27}, {"Ti": -0.36}]}, "ground_state": {"method": "r²SCAN", "program": "dft", "energy_above_hull_meV_per_atom": 35, "magnetic_order": "none"}, "notes_on_the_results": {"notes": ["Another cut of this face gives 1.31 J/m²."]}, "run_times": {"this_property": ["The learned potential PET-OMat, first guess at the structure, which DFT may not use (5 atoms): 6 s on 4 vCPUs (AMD EPYC).", "The learned potential PET-OMat, screening and relaxations of candidate slabs, 3 runs (at most 112 atoms): from 58 s (1 face) to 2.9 min (14 faces) on 16 vCPUs (AMD EPYC), summing to 5.4 min.", "r²SCAN relaxation in a fixed cell (10 atoms, 144 k-points, cell with vacuum, 5 steps): 21 s on 4 vCPUs (AMD EPYC).", "r²SCAN single point, 2 runs: 19 s (10 atoms, 324 k-points, cell with vacuum) and 21 s (5 atoms, 2,268 k-points) on 4 vCPUs (Intel Xeon).", "r²SCAN relaxation in a fixed cell, 3 runs (cell with vacuum): from 43 s (30 atoms, 48 k-points, 6 steps) to 2.6 min (60 atoms, 24 k-points, 7 steps) on 16 vCPUs (AMD EPYC), summing to 4.7 min.", "r²SCAN single point, 4 runs: from 40 s (10 atoms, 1,296 k-points) to 1.9 min (30 atoms, 108 k-points, cell with vacuum) on 16 vCPUs (AMD EPYC), summing to 5.5 min.", "r²SCAN single point, 2 runs (5 atoms): 58 s (2,808 k-points) and 64 s (2,592 k-points) on 4 vCPUs (AMD EPYC).", "Together these used 4.4 vCPU-hours.", "These runs were for 4 cuts of its faces together."]}}